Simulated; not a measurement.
{"reaction": "GaMe2(nPr) → GaMe2 + nPr", "what": "Loss of nPr from dimethyl(propyl)gallium as a radical, in the gas", "ligands": {"Me": "methyl", "nPr": "propyl"}, "about": "Each species is calculated as one uncharged molecule in vacuum, in its lowest form found, whatever its form in a real solid, liquid or vapour. Molecules are chosen to fill series, and some have never been made.", "series": ["Loss of nPr from MMe2(nPr) as a radical, in the gas", "Loss of X from GaMe2X as a radical, in the gas", "Loss of nPr from Ga(nPr)Z2 as a radical, in the gas"], "method": {"program": "Our DFT code, in Gaussian basis sets, with all electrons and scalar relativity (X2C).", "structures": "Shapes, conformers and spins were searched with the learned potential OrbMol-v2. The lowest few of each spin were then relaxed in PBE0-D3(BJ), which also gave the harmonic vibrations. That used x2c-TZVPPall on C and H, and the energies' basis on other atoms.", "energies": "Single points on those structures, each with a search for lower electronic states, in x2c-TZVPPall (quadruple zeta from K on) with added diffuse functions, and with no counterpoise correction. Open shells are unrestricted, and so is a singlet where that lowers it. Each species has the spin that is lowest in ωB97M-V, which is the main method. ωB97M(2) is a double hybrid.", "CCSD(T)": "On restricted Hartree–Fock orbitals, in x2c-TZVPPall, plus MP2's change on going to x2c-QZVPPall with added diffuse functions. Hf to Hg instead have cc-pwCVTZ-PP and cc-pwCVQZ-PP, with core potentials. The valence is correlated, with any shells just under it, and the rest is frozen. It isn't extrapolated to a complete basis.", "ωB97M-V in PySCF": "A repeat in a second code, PySCF, on the same structures, in def2-TZVPPD, which has core potentials beyond Kr and otherwise no relativity.", "thermal_terms": "An ideal gas at 1 bar, of rigid rotors with PBE0-D3(BJ)'s unscaled harmonic vibrations. The entropy of modes under about 100 cm⁻¹ is damped by Grimme's formula. Only one conformer counts, so entropies and free energies of floppy molecules are rough. All the methods share these terms, and the spin–orbit shift.", "charges_and_bond_orders": "Intrinsic charges and spin populations come from our DFT code's own form of intrinsic atomic orbitals, and bond orders are Wiberg–Mayer indices in similar orbitals.", "spin_orbit_coupling": "Only degenerate radicals' first-order lowering is counted, from their PBE0 orbitals, or for a free atom from our DFT code's built-in PBE atom."}, "check_against_measurements": "This reaction counts as unchecked, as the check had too few cases like it. On 36 measured main-group bond enthalpies (nearly all to H, halogens or alkyls, and none of them to Ga or In), ωB97M-V is off by a mean of 10 kJ/mol (3.1%), and passes the marks that were set beforehand.", "check_of_the_search": "Of 139 random reactions that were searched again, with 2.5 times the effort and other random starts, 0 of 263 species and 2 of 32 saddles came out over 4 kJ/mol lower. The largest fall in a barrier was 41 kJ/mol (13%). The reaction enthalpies moved by a mean of 0.1 kJ/mol (0.04%). That leaves out 1 whose repeat hadn't ended.", "products_less_reactants": {"enthalpy_at_298_K_kJ_per_mol": {"ωB97M-V": 299.7, "PBE0-D3(BJ)": 287.6, "r²SCAN-D4": 273.3, "ωB97M(2)": 305.8, "CCSD(T)": 306.0, "ωB97M-V in PySCF": 301.6}, "agreement": "The 6 values agree on its sign. They span 33 kJ/mol, or 11% of ωB97M-V's.", "its_parts_kJ_per_mol": {"ωB97M-V electronic energy": 312.9, "spin–orbit shift": 0.0, "PBE0-D3(BJ) zero-point energy": -16.1, "heating to 298 K": 2.9}, "PBE0-D3(BJ)_entropy_at_298_K_J_per_mol_K": 179, "ωB97M-V_Gibbs_energy_at_1_bar_kJ_per_mol": {"298 K": 246, "500 K": 209, "700 K": 171}, "D3(BJ)_dispersion's_part_of_PBE0's_value_kJ_per_mol": 10.4}, "the_broken_bond_in_PBE0-D3(BJ)": {"ligand": "nPr", "distances_Å": {"Ga–C": 1.973}, "bond_order": 0.86, "relaxed_force_constant_N_per_m": 217, "ligand's_intrinsic_charge_e": -0.29, "ligand's_Bader_charge_e": -0.42, "electronic_energy_to_part_the_unrelaxed_fragments_kJ_per_mol": 337, "their_relaxation_afterwards_kJ_per_mol": {"the rest": -1, "the ligand": -36}}, "ceilings_on_the_rate": {"method": "A rough ceiling, as no path was searched: the equilibrium constant, times the rate at which the two products would rejoin if every collision of hard spheres 5 Å across did so, and at most kT/h. A barrier to rejoining, a change of spin or the need to line up makes the real rate lower, perhaps by powers of ten. It's the forward rate alone, in the high-pressure limit, so a small molecule at a reactor's pressure can be far slower, and a surface far faster. The rates aren't checked against measurements, and an error of 10 kJ/mol changes one 8-fold at 300 °C. The methods share their entropies, whose error can be tenfold too, and isn't in the spread.", "200 °C": {"log10_of_the_rate_per_s": {"ωB97M-V": -13.7, "PBE0-D3(BJ)": -12.4, "r²SCAN-D4": -10.8, "ωB97M(2)": -14.4, "CCSD(T)": -14.4}, "spread_across_methods_in_powers_of_ten": 3.6, "in_ωB97M-V": {"set_by": "the products' parting", "ΔH_kJ_per_mol": 299, "log10_of_the_prefactor_of_exp(−ΔH/RT)_per_s": 19.3}}, "300 °C": {"log10_of_the_rate_per_s": {"ωB97M-V": -8.0, "PBE0-D3(BJ)": -6.9, "r²SCAN-D4": -5.6, "ωB97M(2)": -8.5, "CCSD(T)": -8.5}, "spread_across_methods_in_powers_of_ten": 3.0, "in_ωB97M-V": {"set_by": "the products' parting", "ΔH_kJ_per_mol": 299, "log10_of_the_prefactor_of_exp(−ΔH/RT)_per_s": 19.3}}, "400 °C": {"log10_of_the_rate_per_s": {"ωB97M-V": -3.9, "PBE0-D3(BJ)": -3.0, "r²SCAN-D4": -1.9, "ωB97M(2)": -4.4, "CCSD(T)": -4.4}, "spread_across_methods_in_powers_of_ten": 2.5, "in_ωB97M-V": {"set_by": "the products' parting", "ΔH_kJ_per_mol": 298, "log10_of_the_prefactor_of_exp(−ΔH/RT)_per_s": 19.2}}}, "species": [{"species": "GaMe2(nPr)", "name": "dimethyl(propyl)gallium", "formula": "C5H13Ga", "spin": "singlet", "starts_relaxed": {"by the learned potential": 32, "by DFT, until clearly higher": 3}, "in_PBE0-D3(BJ)": {"bonds_to_the_centre": [{"ligand": "Me", "count": 2, "distances_Å": {"Ga–C": 1.964}, "bond_order": 0.88, "relaxed_force_constant_N_per_m": 227, "ligand's_intrinsic_charge_e": -0.31}, {"ligand": "nPr", "count": 1, "distances_Å": {"Ga–C": 1.973}, "bond_order": 0.86, "relaxed_force_constant_N_per_m": 217, "ligand's_intrinsic_charge_e": -0.29}], "angles_degrees": {"C–Ga–C": [119, 121]}, "centre's_charge_e": {"intrinsic": 0.92, "Bader": 1.31}, "dipole_moment_D": 0.2, "highest_filled_level_eV": -6.99, "orbital_gap_eV": 6.48, "zero_point_energy_kJ_per_mol": 430.8, "entropy_at_298_K_J_per_mol_K": 431, "strongest_harmonic_infrared_bands_[cm⁻¹,km/mol]": [[566, 44], [776, 66], [3028, 60], [3097, 61], [3116, 56]], "atoms_Å": "Ga 0.000 0.000 0.000; C -1.587 -0.484 1.050; H -1.652 -1.554 1.250; H -2.498 -0.170 0.534; H -1.570 0.043 2.008; C 0.221 1.873 -0.560; H -0.608 2.170 -1.209; H 1.155 2.046 -1.096; H 0.194 2.537 0.308; C 3.376 -0.141 0.304; C 2.700 -0.815 -0.878; C 1.325 -1.365 -0.524; H 3.489 -0.838 1.139; H 2.787 0.710 0.663; H 4.369 0.236 0.048; H 3.349 -1.615 -1.250; H 2.612 -0.096 -1.699; H 0.895 -1.908 -1.376; H 1.403 -2.106 0.280"}}, {"species": "GaMe2", "name": "dimethylgallium", "formula": "C2H6Ga", "spin": "doublet", "⟨S²⟩_in_ωB97M-V": 0.752, "starts_relaxed": {"by the learned potential": 16, "by DFT, until clearly higher": 1}, "in_PBE0-D3(BJ)": {"bonds_to_the_centre": [{"ligand": "Me", "count": 2, "distances_Å": {"Ga–C": 1.987}, "bond_order": 0.91, "relaxed_force_constant_N_per_m": 194, "ligand's_intrinsic_charge_e": -0.29}], "angles_degrees": {"C–Ga–C": [119]}, "centre's_charge_e": {"intrinsic": 0.59, "Bader": 0.81}, "centre's_intrinsic_spin_population": 0.76, "dipole_moment_D": 0.6, "highest_filled_level_eV": -4.92, "orbital_gap_eV": 3.0, "zero_point_energy_kJ_per_mol": 183.1, "entropy_at_298_K_J_per_mol_K": 323, "strongest_harmonic_infrared_bands_[cm⁻¹,km/mol]": [[501, 15], [542, 47], [774, 46], [3034, 21], [3117, 23]], "atoms_Å": "Ga 0.000 0.000 0.000; C -1.288 1.513 0.033; H -2.284 1.221 0.361; H -0.901 2.288 0.702; H -1.352 1.936 -0.973; C 1.880 0.365 -0.533; H 2.501 -0.528 -0.547; H 2.306 1.087 0.170; H 1.880 0.819 -1.527"}}, {"species": "nPr", "name": "propyl radical", "formula": "C3H7", "smiles": "[CH2]CC", "spin": "doublet", "⟨S²⟩_in_ωB97M-V": 0.753}], "run_times": ["search over shapes, conformers and spins, with the learned potential OrbMol-v2, 3 runs (9 to 19 atoms): 22 to 82 s each on 4 vCPUs (AMD EPYC).", "PBE0-D3(BJ) relaxations and vibrations, in our DFT code (19 atoms): 178 s on 8 vCPUs (AMD EPYC).", "single points in four functionals, with PBE0's charges and bond orders, in our DFT code (19 atoms): 101 s on 8 vCPUs (AMD EPYC).", "PBE0-D3(BJ) relaxations and vibrations, in our DFT code, 2 runs (9 to 10 atoms): 15 to 87 s each on 4 vCPUs (AMD EPYC).", "single points in four functionals, with PBE0's charges and bond orders, in our DFT code, 2 runs (9 to 10 atoms): 35 to 61 s each on 4 vCPUs (AMD EPYC).", "CCSD(T) in a triple-zeta basis, and MP2 in a quadruple-zeta one, in our DFT code (19 atoms): 230 s on 16 vCPUs (Intel Xeon).", "CCSD(T) in a triple-zeta basis, and MP2 in a quadruple-zeta one, in our DFT code, 2 runs (9 to 10 atoms): 22 to 42 s each on 8 vCPUs (AMD EPYC).", "PBE0-D3(BJ) single points of the two unrelaxed fragments, in our DFT code (9 atoms): 10 s on 4 vCPUs (AMD EPYC)."]}